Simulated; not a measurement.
{"formula": "CaSnCl6", "space_group": "C2/m", "property": "refractive index and optical absorption", "method": {"name": "r²SCAN+rVV10 by independent particles, moved to HSE06's gap, without excitons, local fields, phonons or spin–orbit coupling", "program": "dft", "known_error": "In our tests on 54 crystals with direct gaps over 1.2 eV, it missed the refractive index measured below the gap by 3% on average, while Abbe numbers were about a quarter too high, and absorption near the edge was often only half the measured."}, "notes": ["Local fields would lower the index and the absorption most for light polarised perpendicular to its layers. In our tests on four layered semiconductors, that index less the one within the layers was 0.2 to 0.6 too high, so a large birefringence may be half the real one, and a small one many times too small or of the wrong sign.", "The onsets share the error of HSE06's gap. In our tests on 31 oxides and halides of Zn, Cd, Ga, In, Ge, Sn or Sb, HSE06's gap was nearly always narrower than the measured one, by 0.55 eV on average.", "The remaining notes are on the crystal's structure and ground state.", "The gap of a halide in r²SCAN+rVV10 is typically 25 to 35% too narrow, by our tests."], "values": {"refractive_index_at_long_wavelengths": 1.79, "electronic_permittivity": 3.2, "refractive_index_at_589_nm": 1.82, "refractive_index_at_589_nm_by_polarisation": {"along b": 1.82, "at 31° from c": 1.83, "at 47° from a": 1.83}, "birefringence_at_long_wavelengths": 0.017, "birefringence_at_589_nm": 0.016, "abbe_number": 31, "onset_of_direct_absorption_at_1_per_μm_eV": 4.01, "onset_above_band_gap_eV": 0.2, "onset_of_direct_absorption_at_10_per_μm_eV": 5.04, "direct_absorption_at_589_nm_per_μm": 0, "efficiency_of_an_ideal_solar_cell_0.5_μm_thick_by_direct_absorption_percent": 0.0}, "structure": {"cell": {"a": 6.5, "b": 10.796, "c": 6.391, "beta": 106.38}, "sites": [["Ca", "2a", 0, 0, 0], ["Sn", "2d", 0, 0.5, 0.5], ["Cl", "4i", 0.2507, 0, 0.7248], ["Cl", "8j", 0.2147, 0.3399, 0.7339]], "relaxed_in": "r²SCAN+rVV10", "starting_structure": "a calculated one from the Alexandria database"}, "ground_state": {"method": "r²SCAN+rVV10", "program": "dft", "energy_above_hull_meV_per_atom": 20, "magnetic_order": "none"}, "notes_on_the_results": {"notes": ["Every transition is moved up by 0.86 eV, which makes the least direct gap 3.95 eV, as in HSE06. The band gap in HSE06 is 3.81 eV, and without phonons nothing is absorbed between the two.", "The transition across r²SCAN+rVV10's least direct gap, at Γ, is weak: its Kane energy 2|p|²/m is 0.59 eV, as a mean over polarisations. That is summed over the 2 transitions within about 0.03 eV of the lowest. The first transition at that point whose mean Kane energy is 1 eV or more lies 2.95 eV higher.", "Some polarisation reaches 1 per μm at 3.98 eV, and at 4.09 eV all of them do, a spread of 0.11 eV. The first polarisation lies along b and the last nearly perpendicular to the bc plane, 90° apart.", "Up to 11 eV, the mean ε₂, smoothed by 0.1 eV, has peaks of 1.1 at 5.2 eV, 5.7 at 7.6 eV and 5.1 at 9.3 eV."]}, "run_times": {"this_property": ["HSE06 single point with band energies (8 atoms, 45 k-points, bands at 8 k-points): 24 s on 16 vCPUs (Intel Xeon).", "r²SCAN+rVV10 single point with independent-particle optics (8 atoms, 84 k-points, 78 bands, k·p interpolation between the k-points): 87 s on 4 vCPUs (Intel Xeon).", "r²SCAN+rVV10 single point with independent-particle optics (8 atoms, 84 k-points, 1 k-point for the optics, 23 empty bands): 36 s on 4 vCPUs (Intel Xeon).", "Together these used 15 vCPU-minutes."]}}